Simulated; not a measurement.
{"formula": "Mg14MnTiO16", "space_group": "Pmmm", "property": "band gap", "method": {"name": "HSE06, without phonons or spin–orbit coupling", "program": "dft", "known_error": "In our tests on 44 magnetic insulators of 3d metals, HSE06 missed the measured gap, mostly an edge of absorption, by 0.7 eV on average, and was usually too wide."}, "notes": ["HSE06 can hold up moments and open a false gap in a compound that is really a metal, as many with one d electron or a mixed valence are.", "The remaining notes are on the crystal's structure and ground state.", "r²SCAN+U can choose the wrong magnetic order, or give one to a crystal that really has none."], "caution": "The crystal's structure or ground state is in some doubt; see the notes after the results.", "structure": {"cell": {"a": 4.236, "b": 8.473, "c": 8.514}, "sites": [["Mg", "1a", 0, 0, 0], ["Mg", "1e", 0, 0.5, 0], ["Mg", "2o", 0.5, 0.2502, 0], ["Mg", "2p", 0.5, 0.2476, 0.5], ["Mg", "2s", 0.5, 0, 0.2469], ["Mg", "2t", 0.5, 0.5, 0.2473], ["Mg", "4u", 0, 0.2509, 0.2471], ["Mn", "1c", 0, 0, 0.5], ["Ti", "1g", 0, 0.5, 0.5], ["O", "1b", 0.5, 0, 0], ["O", "1d", 0.5, 0, 0.5], ["O", "1f", 0.5, 0.5, 0], ["O", "1h", 0.5, 0.5, 0.5], ["O", "2m", 0, 0.2493, 0], ["O", "2n", 0, 0.2511, 0.5], ["O", "2q", 0, 0, 0.2418], ["O", "2r", 0, 0.5, 0.2387], ["O", "4v", 0.5, 0.2497, 0.2511]], "relaxed_in": "r²SCAN+U (U = 1.7 eV on Mn and 1.4 eV on Ti)", "starting_structure": "a calculated one from the Materials Project"}, "values": {"band_gap_eV": 1.62, "gap_type": null, "least_direct_gap_eV": null, "sizes_of_the_largest_moments_within_atomic_spheres_μB": {"Mn": 4.15, "Ti": 1.27}}, "ground_state": {"method": "r²SCAN+U", "program": "dft", "energy_above_hull_meV_per_atom": 63, "band_gap_eV": 1.3, "magnetic_order": "antiferromagnetic"}, "notes_on_the_results": {"notes": ["Whether the gap is direct is left open, since the calculated cell, of 64 atoms, is nearly 32 copies of a smaller one, whose bands it folds together.", "The remaining notes are on the crystal's structure and ground state.", "The lowest calculated mixture of competing phases rests on the fitted energy of Mn, with which that metal's compounds are usually off by 0.1 eV for each of its atoms, and seldom by over 0.3. Alloys and other metal-rich compounds of Mn are left out in r²SCAN+U, and one of them might lower the mixture."]}, "run_times": {"this_property": ["HSE06 single point with band energies, 2 runs (64 atoms, 8 k-points, bands at 4 k-points, spin-polarised): 59 to 65 s each on 32 vCPUs (AMD EPYC).", "PBEsol+U single point, 2 runs (64 atoms, 4 k-points, spin-polarised): 18 s each on 4 vCPUs (AMD EPYC).", "PBEsol+U search for the lowest filling of the orbitals (64 atoms, 4 k-points, spin-polarised, light settings): 2.2 min on 16 vCPUs (AMD EPYC).", "Together these used 1.7 vCPU-hours."]}}